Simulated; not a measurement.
{"title": "As(CH₃)₃(g) → As(CH₃)₂* + CH₃*, at two bonded surface atoms (bare In and bare P) on InP(110)", "sort": "dissociative adsorption", "process": "epitaxy on InP from the vapour, or its doping, pretreatment or contamination", "equation": "As(CH₃)₃(g) → As(CH₃)₂* + CH₃*", "surface": "InP(110): unreconstructed, and the face of cleavage rather than the usual one of growth. It is clean. The site is two bonded surface atoms (In and P), which are bare. In the equation, * marks a group on the surface.", "molecules": ["trimethylarsine"], "series": [{"series": "dissociative adsorption, as the reaction changes (crystal: InP; face: (110); cover of the other sites: none; at two bonded surface atoms (bare In and bare P))", "what_changes": "the reaction", "here": "As(CH₃)₃(g) → As(CH₃)₂* + CH₃*"}, {"series": "dissociative adsorption, as the face changes (reaction: As(CH₃)₃(g) → As(CH₃)₂* + CH₃*; crystal: InP; cover of the other sites: none)", "what_changes": "the face", "here": "(110), at two bonded surface atoms (bare In and bare P)"}, {"series": "dissociative adsorption, as the crystal changes (reaction: As(CH₃)₃(g) → As(CH₃)₂* + CH₃*; face: (110); cover of the other sites: none; site: two bonded surface atoms)", "what_changes": "the crystal", "here": "InP, at two bonded surface atoms (bare In and bare P)"}], "method": {"slab": "The slab has 5 atomic layers, and was built at the bulk's r²SCAN+rVV10 lattice constants. Its lowest layer is held, as is the underside's ending of H. The top's reconstruction and cover were chosen, and weren't tested against others. For this record DFT relaxed all but the 24 held atoms of the slab's 72 (In₃₀P₃₀H₁₂), in a periodic cell of 12.49 by 11.77 Å at 90° (1.47 nm²) that is 27.5 Å high. Any DFT that went into making the slab beforehand, as for its lattice constants, was done in our DFT code, another plane-wave PAW code.", "dft": "Plane-wave PAW DFT in VASP 6.6.1, with a cutoff of 500 eV, a 2×2 mesh of k-points shifted from Γ by 0.5 and 0.5 of a step, Gaussian smearing of 0.02 eV and a dipole correction. Each gas is one molecule in a box, at the same cutoff. The PAW datasets are VASP's As_d, C_GW_new, H_GW, In_d and P_h, whose projectors are applied in real space on slabs. Structures were converged on r²SCAN+rVV10's own forces, to 0.03 eV/Å unless a doubt says otherwise, by our optimiser, in which a learned potential only chooses the next point. Each energy is then a single point from a fresh start, with its total moment held at a whole number. Where a closed shell on a slab had orbitals that polarise easily, or a narrow gap, a start with opposed moments was tried too, and a triplet if that won, if the gap was narrow or, in r²SCAN+rVV10, if one atom had filled and empty levels close together. A molecule with a small gap was tried at other total moments. Other methods began from r²SCAN+rVV10's moments, and on a slab kept an open shell's total. The lowest state is given, and that search can miss a lower one. The values in HSE06-D3(BJ), rev-vdW-DF2 and RPBE are such single points on r²SCAN+rVV10's structures, and not those methods' own minima or saddles. RPBE has no dispersion term, so can put a state that dispersion binds, as it does a large adsorbed molecule, far too high. Short launches in RPBE start each run, seed its spins, and print the charges of r²SCAN+rVV10's orbitals, which they then hold still. Their energies and forces, of which VASP can warn, aren't used.", "search": "Paths were searched with the potential PET-MAD (PET-MAD-S 1.6, learned from r²SCAN without spin), with D3(BJ) added. From 2 choices of reacting atoms it relaxed 106 poses with the bonds half made, tried to climb from 18 of them to saddles, and drove the bonds from 10 other starts, and found 12 paths, repeats included. The choices were of these sorts: As(CH₃)₂ goes to the In atom and CH₃ to the P atom; As(CH₃)₂ goes to the P atom and CH₃ to the In atom. 3 of the lowest paths were then tried in DFT. The record gives one that runs downhill from the gas if there is one, and otherwise the lowest, preferring those without side reactions. Each saddle has a negative curvature in DFT, and was followed down on both sides. A lower path, or another reaction altogether, may exist. Any barrier between the gas and the path's start wasn't searched for in DFT.", "zero_point_terms": "They are harmonic, from the vibrations of 19 atoms at and around the reacting bonds, with all the others held. Each is for r²SCAN+rVV10's own states, and needn't suit a method whose value is between others. DFT's are from central differences of 0.03 Å, which soften the turning of an X–H, so that a free H₂'s or HF's reads up to about 200i cm⁻¹. "}, "known_errors": ["This sort of step missed our check against measurements. Against 3 measured activation energies of hydrides' and HCl's sticking on Si(001) and Ge(001), with zero-point terms added and the lowest of our mechanisms for each, r²SCAN+rVV10 was off by 0.33 eV on average (98% of their mean size), and too low in each. On the same structures the error was 0.26 eV (77%) in HSE06-D3(BJ), 0.21 eV (62%) in rev-vdW-DF2, 0.19 eV (57%) in RPBE. An apparent activation energy of sticking is only a rough measure of the saddle's energy from the gas. These checks, and any counts of repeated searches, are from calculations in our DFT code, another code. On our DFT code's structures for 81 cases, VASP's barriers and energies differed from that code's by a mean 0.016 eV in r²SCAN+rVV10 (1.4% of their mean size), by 0.009 eV or less in HSE06-D3(BJ) and RPBE (under 1%), and by 0.031 eV in rev-vdW-DF2 (3%). In the 38 quickest of 64 cases that were repeated whole, r²SCAN+rVV10's values differed by a median 0.013 eV (1%). But three of those searches ended with another path or site, and had values up to fourfold, or 1.5 eV, apart.", "In 94 random steps of this kind, a second search with two to four times the tries found a path more than 0.1 eV lower, or one with no barrier, in 6, where barriers averaged 1.0 eV. Six slower ones hadn't ended, and neither search can find a mechanism that wasn't among its routes.", "In our DFT code, a finer k-mesh moved barriers and reaction energies by under 0.01 eV on average (under 1%), and by 0.17 eV at most.", "Energies are electronic ones, extrapolated to no smearing, with no zero-point, thermal or entropy terms and no spin–orbit coupling. They hold for this slab and coverage, and the slab's size wasn't varied for this case."], "doubts": ["Some of these results are doubtful; see the notes after them."], "reacting_bonds": {"site_and_mechanism": "As(CH₃)₂ goes to the P atom and CH₃ to the In atom", "bonds_to_form": ["As73–P4", "C74–In8"], "bonds_to_break": ["As73–C74"]}, "outcome": "One saddle was found on the path.", "values": [{"quantity": "barrier", "definition": "The energy of the saddle less that of the adsorbed complex. The path itself starts 0.75 eV above the latter, and no barrier between those two was calculated.", "eV": {"r²SCAN+rVV10": 2.61, "HSE06-D3(BJ)": 2.74, "rev-vdW-DF2": 2.39, "RPBE": 2.51}, "agreement": "The slab's 3 methods with dispersion span 0.35 eV, or 13% of r²SCAN+rVV10's value.", "zero_point_term_to_add_eV": {"r²SCAN+rVV10": -0.1}}, {"quantity": "saddle's energy from the gas", "definition": "The energy of the saddle less that of the reactants apart. It's negative where the saddle lies below the gas's level.", "eV": {"r²SCAN+rVV10": 1.43, "HSE06-D3(BJ)": 1.37, "rev-vdW-DF2": 1.39, "RPBE": 2.25}, "agreement": "The slab's 3 methods with dispersion agree on the sign, and span 0.06 eV, or 4% of r²SCAN+rVV10's value. RPBE, without dispersion, has the same sign as r²SCAN+rVV10.", "zero_point_term_to_add_eV": {"r²SCAN+rVV10": -0.05}}, {"quantity": "reverse barrier", "definition": "The energy of the saddle less that of the path's end.", "eV": {"r²SCAN+rVV10": 2.49, "HSE06-D3(BJ)": 2.67, "rev-vdW-DF2": 2.33, "RPBE": 2.26}, "agreement": "The slab's 3 methods with dispersion span 0.34 eV, or 14% of r²SCAN+rVV10's value.", "zero_point_term_to_add_eV": {"r²SCAN+rVV10": -0.03}}, {"quantity": "adsorption energy", "definition": "The energy of the adsorbed complex less that of the reactants apart. It's negative where the gas binds, before it reacts. Only places near the reacting sites were searched.", "eV": {"r²SCAN+rVV10": -1.17, "HSE06-D3(BJ)": -1.38, "rev-vdW-DF2": -1.0, "RPBE": -0.26}, "agreement": "The slab's 3 methods with dispersion agree on the sign, and span 0.38 eV, or 32% of r²SCAN+rVV10's value. RPBE, without dispersion, has the same sign as r²SCAN+rVV10.", "zero_point_term_to_add_eV": {"r²SCAN+rVV10": 0.05}}, {"quantity": "reaction energy", "definition": "The energy of the path's end less that of the reactants apart. It's negative where the step releases energy. The product is the minimum in which this path ends, and may not be the lowest.", "eV": {"r²SCAN+rVV10": -1.06, "HSE06-D3(BJ)": -1.3, "rev-vdW-DF2": -0.94, "RPBE": -0.01}, "agreement": "The slab's 3 methods with dispersion agree on the sign, and span 0.36 eV, or 34% of r²SCAN+rVV10's value.", "zero_point_term_to_add_eV": {"r²SCAN+rVV10": -0.01}}], "rate_constants": {"about": "log₁₀ of rates in s⁻¹ over one saddle at one site, by harmonic transition-state theory. Each takes its method's energies, and r²SCAN+rVV10's quantum vibrations of the atoms that the zero-point terms cover, with those under 50 cm⁻¹ raised to that. The spread is that of the methods with dispersion. It isn't the whole error, since tunnelling, other paths, anharmonic motion and the other atoms' entropy are left out. None is given where a barrier is too low for the theory, or from a molecule that the method binds by under 3kT. They haven't been checked against measurements, and aren't rates of growth or etching.", "tables": [{"of": "From the gas over the saddle. It's for a free site and an ideal gas at 1 Torr, and holds while adsorbed molecules mostly desorb again. None is given where they would mostly fill the site.", "rates": [{"celsius": 400, "log10_per_second": {"r²SCAN+rVV10": -9.4, "HSE06-D3(BJ)": -8.9, "rev-vdW-DF2": -9.0, "RPBE": -15.5}, "spread_in_decades": 0.5}, {"celsius": 550, "log10_per_second": {"r²SCAN+rVV10": -7.3, "HSE06-D3(BJ)": -6.9, "rev-vdW-DF2": -7.0, "RPBE": -12.3}, "spread_in_decades": 0.4}, {"celsius": 700, "log10_per_second": {"r²SCAN+rVV10": -5.8, "HSE06-D3(BJ)": -5.5, "rev-vdW-DF2": -5.6, "RPBE": -10.0}, "spread_in_decades": 0.3}]}, {"of": "From the adsorbed complex over the saddle. The molecule can desorb instead, so this doesn't rank gases by how readily they react.", "rates": [{"celsius": 400, "log10_per_second": {"r²SCAN+rVV10": -5.8, "HSE06-D3(BJ)": -6.9, "rev-vdW-DF2": -4.2, "RPBE": -5.1}, "spread_in_decades": 2.7}, {"celsius": 550, "log10_per_second": {"r²SCAN+rVV10": -2.4, "HSE06-D3(BJ)": -3.2, "rev-vdW-DF2": -1.0, "RPBE": null}, "spread_in_decades": 2.2}, {"celsius": 700, "log10_per_second": {"r²SCAN+rVV10": 0.1, "HSE06-D3(BJ)": -0.6, "rev-vdW-DF2": 1.2, "RPBE": null}, "spread_in_decades": 1.8}]}, {"of": "Backwards from the path's end over the saddle.", "rates": [{"celsius": 400, "log10_per_second": {"r²SCAN+rVV10": -6.3, "HSE06-D3(BJ)": -7.6, "rev-vdW-DF2": -5.1, "RPBE": -4.6}, "spread_in_decades": 2.5}, {"celsius": 550, "log10_per_second": {"r²SCAN+rVV10": -2.9, "HSE06-D3(BJ)": -4.0, "rev-vdW-DF2": -1.9, "RPBE": -1.5}, "spread_in_decades": 2.1}, {"celsius": 700, "log10_per_second": {"r²SCAN+rVV10": -0.6, "HSE06-D3(BJ)": -1.5, "rev-vdW-DF2": 0.3, "RPBE": 0.6}, "spread_in_decades": 1.8}]}]}, "notes": ["HSE06-D3(BJ)'s exact exchange is on VASP's coarser grid (PRECFOCK = Fast). "], "states": {"about": "All of these are r²SCAN+rVV10's, unless a key names another method. An atom's number is its place in the cell, and a bonded neighbour is any atom within about 1.3 times the sum of the covalent radii, which at a saddle can be a mere contact. Energies count from the surface before the step, with any arriving gas far away. An imaginary wavenumber is from DFT's curvature along a direction that the optimiser's model gave, so its size is roughly a lower limit. A slab's gap and edges are those of the whole thin slab at its k-points, surface states and underside included, so they aren't the material's own. Those points omit Γ, so they can overstate even the slab's gap, and serve only to compare states. Where a molecule has no bound empty level, its LUMO is a state of its box. The dipole is the whole cell's, and is positive where its positive end is on top. Bader's charges are from VASP's smooth valence density, in basins that critic2 found, and in tests lay up to 0.23 e from those of our DFT code (about 6% of Si's, and 10% of H's). ", "in_order": [{"state": "the surface before the step", "is": "a minimum", "bonded_neighbours_Å": {"P4": "In7 2.51, In8 2.51, In16 2.57", "In8": "P5 2.51, P4 2.51, P20 2.52"}, "bader_charges_e": {"P4": -0.79, "In8": 0.84}, "gap_eV": {"r²SCAN+rVV10": 1.96, "HSE06-D3(BJ)": 2.37}, "band_edges_from_the_vacuum_eV": {"r²SCAN+rVV10": {"highest_filled": -5.61, "lowest_empty": -3.66}, "HSE06-D3(BJ)": {"highest_filled": -5.83, "lowest_empty": -3.46}}, "dipole_e_Å": -0.01}, {"state": "the arriving gas", "is": "a molecule of AsC₃H₉", "lengths_Å": {"As73–C74": 1.97}, "bonded_neighbours_Å": {"As73": "C82 1.97, C78 1.97, C74 1.97", "C74": "H75 1.09, H77 1.09, H76 1.09, As73 1.97"}, "bader_charges_e": {"As73": 0.86, "C74": -0.27}, "homo_lumo_gap_eV": {"r²SCAN+rVV10": 5.53, "HSE06-D3(BJ)": 5.68}}, {"state": "the adsorbed complex", "is": "a minimum off the path, the lowest that was found with the gas whole, which may lie at another site", "energy_eV": -1.17, "lengths_Å": {"As73–C74": 1.95, "As73–In8": 2.77, "As73–P4": 3.77}, "bonded_neighbours_Å": {"P4": "In7 2.50, In16 2.54, In8 2.55", "In8": "P20 2.53, P5 2.55, P4 2.55, As73 2.77", "As73": "C82 1.94, C78 1.95, C74 1.95, In8 2.77", "C74": "H75 1.09, H77 1.09, H76 1.09, As73 1.95"}, "bader_charges_e": {"P4": -0.85, "In8": 0.87, "As73": 0.85, "C74": -0.3, "sum over the atoms from the gas": 0.19}, "gap_eV": {"r²SCAN+rVV10": 1.98, "HSE06-D3(BJ)": 2.4}, "dipole_e_Å": 0.67, "other_bonds_since_the_reactants": "In8–As73 formed"}, {"state": "the path's start", "is": "a minimum", "energy_eV": -0.42, "lengths_Å": {"As73–P4": 5.86, "C74–In8": 3.06, "As73–C74": 1.99}}, {"state": "the saddle", "is": "a saddle", "energy_eV": 1.43, "lengths_Å": {"As73–P4": 3.0, "C74–In8": 2.33, "As73–C74": 2.75}, "angles_deg": {"C74–As73–P4": 81, "As73–C74–In8": 80}, "bonded_neighbours_Å": {"P4": "In7 2.49, In8 2.53, In16 2.54", "In8": "C74 2.33, P4 2.53, P5 2.54, P20 2.56, As73 3.28", "As73": "C78 1.96, C82 1.97, In8 3.28", "C74": "H76 1.09, H77 1.09, H75 1.10, In8 2.33"}, "bader_charges_e": {"P4": -0.85, "In8": 0.97, "As73": 0.84, "C74": -0.4, "sum over the atoms from the gas": 0.02}, "gap_eV": {"r²SCAN+rVV10": 1.03, "HSE06-D3(BJ)": 1.49}, "dipole_e_Å": 0.54}, {"state": "the path's end", "is": "a minimum", "energy_eV": -1.06, "lengths_Å": {"As73–P4": 2.34, "C74–In8": 2.17, "As73–C74": 5.03}, "bonded_neighbours_Å": {"P4": "As73 2.34, In7 2.53, In16 2.57, In8 2.70", "In8": "C74 2.17, P5 2.55, P20 2.59, P4 2.70", "As73": "C82 1.97, C78 1.97, P4 2.34", "C74": "H76 1.09, H77 1.09, H75 1.09, In8 2.17"}, "bader_charges_e": {"P4": -0.73, "In8": 1.01, "As73": 0.63, "C74": -0.27, "sum over the atoms from the gas": -0.22}, "gap_eV": {"r²SCAN+rVV10": 2.01, "HSE06-D3(BJ)": 2.44}, "dipole_e_Å": 0.32}]}, "structures": {"about": "Positions in Å of the reacting groups and the atoms that hold them, with the vacuum along +z. The slab is periodic in its plane, so two bonded atoms may be printed a cell apart. The minima and saddles are r²SCAN+rVV10's.", "the path's start": "P4 2.08 4.14 15.98; P5 6.25 4.12 15.96; In7 0.00 5.39 15.34; In8 4.17 5.42 15.39; In16 2.08 2.87 13.76; P20 4.17 7.27 13.67; As73 5.25 7.42 19.66; C74 4.45 7.20 17.86; H75 3.63 6.47 17.95; H76 4.05 8.14 17.48; H77 5.25 6.84 17.20; C78 5.54 5.50 19.98; H79 6.22 5.38 20.82; H80 4.58 5.03 20.23; H81 5.96 5.02 19.09; C82 7.09 7.81 19.07; H83 7.76 7.76 19.93; H84 7.41 7.07 18.32; H85 7.14 8.81 18.64", "the saddle": "P4 2.06 4.23 15.85; P5 6.27 4.15 15.95; In7 -0.06 5.44 15.32; In8 4.19 5.58 15.66; In16 2.07 2.84 13.73; P20 4.17 7.24 13.71; As73 3.18 4.59 18.61; C74 3.95 6.98 17.51; H75 3.61 7.75 16.80; H76 3.26 7.04 18.35; H77 4.98 7.17 17.83; C78 3.75 2.75 18.25; H79 4.10 2.33 19.19; H80 2.90 2.19 17.85; H81 4.58 2.73 17.53; C82 4.88 5.00 19.53; H83 4.93 4.30 20.37; H84 5.73 4.82 18.87; H85 4.89 6.02 19.91", "the path's end": "P4 2.11 4.34 15.65; P5 6.26 4.12 16.02; In7 -0.14 5.44 15.27; In8 4.36 5.80 15.93; In16 2.10 2.84 13.57; P20 4.18 7.20 13.75; As73 1.61 2.64 17.18; C74 4.07 7.00 17.72; H75 4.89 7.72 17.80; H76 3.13 7.54 17.67; H77 4.08 6.35 18.60; C78 3.48 2.21 17.66; H79 3.47 1.38 18.36; H80 4.03 1.94 16.75; H81 3.98 3.07 18.10; C82 1.21 3.76 18.75; H83 1.29 3.14 19.64; H84 1.90 4.60 18.81; H85 0.18 4.13 18.66"}, "notes_on_the_results": {"doubts": ["The path's start lies 0.75 eV above the adsorbed complex. No path up to it was converged, so a higher saddle may lie there. Or a much easier way may start from that complex.", "Another proposed path, which might be lower, came to nothing in DFT. It reacted in another way first."]}, "run_times": ["relaxations with the learned potential PET-MAD and D3(BJ) (72 atoms): 23 s on 8 vCPUs (AMD EPYC).", "search for the step's paths with the learned potential PET-MAD and D3(BJ) (85 atoms): 1,786 s on 16 vCPUs (Intel Xeon).", "r²SCAN+rVV10 relaxation in VASP, with the learned potential PET-MAD choosing the steps, 3 runs (72 to 85 atoms): 824 to 1,235 s each on 32 vCPUs (AMD EPYC, Intel Xeon).", "r²SCAN+rVV10 single point in VASP, after a rough start in RPBE, 6 runs (72 to 85 atoms): 557 to 3,236 s each on 32 vCPUs (AMD EPYC, Intel Xeon).", "r²SCAN+rVV10 relaxation of a molecule in VASP, with the learned potential PET-MAD choosing the steps (13 atoms): 165 s on 8 vCPUs (AMD EPYC).", "r²SCAN+rVV10 single point of a molecule in VASP, after a rough start in RPBE (13 atoms): 160 s on 8 vCPUs (AMD EPYC).", "r²SCAN+rVV10 search for saddles and their ends in VASP, with the learned potential PET-MAD choosing the steps (85 atoms): 31,187 s on 32 vCPUs (AMD EPYC).", "rev-vdW-DF2 single point of a molecule in VASP, after a rough start in RPBE (13 atoms): 93 s on 8 vCPUs (Intel Xeon).", "RPBE single point of a molecule in VASP, after a rough start in RPBE (13 atoms): 38 s on 8 vCPUs (Intel Xeon).", "HSE06-D3(BJ) single point of a molecule in VASP, after a rough start in RPBE (13 atoms): 49 s on 8 vCPUs (Intel Xeon).", "rev-vdW-DF2 single point in VASP, after a rough start in RPBE, 4 runs (72 to 85 atoms): 292 to 815 s each on 32 vCPUs (AMD EPYC, Intel Xeon).", "RPBE single point in VASP, after a rough start in RPBE, 4 runs (72 to 85 atoms): 227 to 599 s each on 32 vCPUs (AMD EPYC, Intel Xeon).", "HSE06-D3(BJ) single point in VASP, after a rough start in RPBE, 4 runs (72 to 85 atoms): 2,267 to 10,436 s each on 32 vCPUs (AMD EPYC, Intel Xeon).", "r²SCAN+rVV10 force constants by finite differences in VASP, 4 runs (72 to 85 atoms): 6,130 to 38,871 s each on 32 vCPUs (AMD EPYC, Intel Xeon).", "r²SCAN+rVV10 force constants by finite differences in VASP (13 atoms): 3,228 s on 8 vCPUs (Intel Xeon)."]}